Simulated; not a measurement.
{"formula": "Ba3Tb2O5Cl2", "space_group": "I4/mmm", "property": "lattice thermal conductivity", "of": {"temperature_K": 300}, "method": {"name": "harmonic phonons by finite displacements in r²SCAN", "program": "Our DFT code for the forces and phonopy 4.13 for the interpolation, with our own scripts for the force constants and sums", "known_error": "In our tests of r²SCAN, 11 of 136 crystals with a measured structure had an imaginary mode, and in 7 crystals whose lowest mode was at 20i to 73i cm⁻¹, VASP's lay within 9 cm⁻¹ of it."}, "notes": ["Wavevectors q are in the reciprocal axes of the conventional cell.", "Our tests of these vibrations against measurement had no crystal with a partly filled 4f shell in the core.", "The remaining notes are on the crystal's structure and ground state.", "Tb is calculated as trivalent, with its 4f electrons held in the core, so their moment and levels are left out. Its PAW file is pslibrary's, regenerated with an added f projector that was set by agreement with VASP.", "Tb's filled 4f level can really lie above the anions' bands, and narrow the gap greatly.", "The gap in r²SCAN is usually too narrow, unless a real 4f level lies inside it."], "structure": {"cell": {"a": 4.444, "c": 24.975}, "sites": [["Ba", "2a", 0, 0, 0], ["Ba", "4e", 0, 0, 0.162], ["Tb", "4e", 0, 0, 0.4141], ["O", "2b", 0, 0, 0.5], ["O", "8g", 0, 0.5, 0.0975], ["Cl", "4e", 0, 0, 0.2944]], "relaxed_in": "r²SCAN", "starting_structure": "a calculated one from the Open Quantum Materials Database"}, "values": {"conductivity_W_per_m_K": null}, "ground_state": {"method": "r²SCAN", "program": "our DFT code", "energy_above_hull_meV_per_atom": 6, "magnetic_order_without_4f_moments": "none"}, "notes_on_the_results": {"notes": ["No conductivity was calculated, since the Boltzmann equation needs every phonon to be real.", "There are imaginary modes at 4 of the 4 wavevectors that were calculated. The lowest calculated mode is 102i cm⁻¹ at q = (1/2, 1/2, 0). It has 81% of its kinetic energy on O and 14% on Ba. O moves furthest. So the crystal would distort at 0 K, unless zero-point motion prevents it. Heat can make such a structure stable, which harmonic phonons can't show."]}, "run_times": {"this_property": ["Our DFT code, r²SCAN single point, 13 runs (12 atoms, 72 k-points): 11 to 29 s each on 4 vCPUs (AMD EPYC), summing to 5.3 min.", "Our DFT code, r²SCAN single point, 25 runs (24 atoms, 36 k-points): 13 to 19 s each on 16 vCPUs, summing to 6.5 min.", "Our DFT code, r²SCAN DFPT permittivity and Born charges with their ground state (12 atoms, 49 k-points, 128-point k-mesh for the field's response in a reduced basis, 576-point k-mesh for the sum of the electric susceptibility): 1.9 min on 16 vCPUs (AMD EPYC).", "phonopy, phonon spectrum and thermal properties from given force constants (12 atoms): 3 s on 4 vCPUs (AMD EPYC).", "phonopy, phonon density of states from given force constants (12 atoms): 2 s on 4 vCPUs (AMD EPYC).", "Together these used 2.6 vCPU-hours."]}}